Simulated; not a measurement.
{"formula": "KCN", "space_group": "Pmmn", "property": "relaxed structure and ground state", "method": {"name": "PBEsol", "program": "VASP 6.6.1", "in_general": "The crystal is relaxed with density functional theory in VASP, a plane-wave PAW code, using PBEsol, a GGA functional, with spin. DFT starts from a learned potential's guess (PET-MAD or PET-OMat) where that lies near the starting structure, and from the starting structure too where the guess goes far. A few collinear magnetic orders are tried wherever a moment survives, and the relaxation keeps the starting symmetry unless such an order lowers it. All this is at 0 K, for perfectly ordered crystals, without zero-point energy, spin–orbit coupling, a Hubbard U or long-range dispersion forces. VASP gives the energies, forces and stresses, and our own optimiser moves the atoms and the cell, with the stress corrected for the finite cutoff.", "caveats": ["At room temperature it is cubic, with its CN ions oriented at random. This is the ordered orthorhombic form that it takes when cold."]}, "values": {"volume_Å3_per_atom": 22.17, "density_g_per_cm3": 1.63, "formation_energy_eV_per_atom": -0.221, "band_gap_eV": 5.02, "least_direct_gap_eV": 5.29, "magnetic_order": "none"}, "structure": {"origin_choice": 2, "cell": {"a": 4.157, "b": 6.073, "c": 5.269}, "sites": [["K", "2a", 0.25, 0.25, 0.2276], ["C", "2b", 0.25, 0.75, 0.3599], ["N", "2b", 0.25, 0.75, 0.1366]], "relaxed_in": "PBEsol", "starting_structure": "a calculated one from the Materials Cloud three-dimensional crystals database, as copied in the data set Massive Atomic Diversity", "before_relaxation": {"space_group": "Pmmn", "origin_choice": 2, "cell": {"a": 4.145, "b": 6.061, "c": 5.267}, "sites": [["K", "2a", 0.25, 0.25, 0.2275], ["C", "2b", 0.25, 0.75, 0.3602], ["N", "2b", 0.25, 0.75, 0.1366]]}}, "notes_on_the_results": {"notes": ["Relaxed KCN: space group Pmmn, 6 atoms in the primitive cell, 22.17 Å³ per atom, 1.63 g/cm³", "Neighbours: K has 4 N (2 at 2.83 and 2 at 3.07 Å) and 4 C (2 at 3.01 and 2 at 3.12 Å) [2 more C at 3.73 Å]. C has 1 N at 1.18 Å and 4 K (2 at 3.01 and 2 at 3.12 Å). N has 1 C at 1.18 Å and 4 K (2 at 2.83 and 2 at 3.07 Å).", "Formation energy: −0.221 eV per atom, from bcc K (space group Im-3m), graphite (space group P6_3/mmc) and N₂ molecules.", "Magnetism: no moments survive from a start with parallel spins.", "Band gap (PBEsol): 5.02 eV, indirect, from the zone-boundary point k = (0, 0, 0.5) to Γ. The least direct gap is 5.29 eV, at a point near k = (0, 0, 0.27). Here k is in the reciprocal axes of the conventional cell."]}, "run_times": {"this_calculation": ["VASP, PBEsol single point, 2 runs (6 atoms): 17 s (144 k-points) and 18 s (36 k-points, spin-polarised, light settings) on 16 vCPUs (AMD EPYC).", "The learned potential PET-OMat, finite-difference Hessian to precondition DFT's relaxation (6 atoms): 10 s on 4 vCPUs (AMD EPYC).", "VASP, PBEsol relaxation (6 atoms, 36 k-points, 4 steps): 39 s on 16 vCPUs (AMD EPYC).", "VASP, PBEsol single point with band energies (6 atoms, 72 k-points, bands at 154 k-points): 48 s on 16 vCPUs (AMD EPYC).", "Together these used 33 vCPU-minutes."]}}